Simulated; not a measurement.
{"formula": "Ag2MnGeS4", "space_group": "I-4", "property": "shifts of the vibrations at Γ with pressure", "method": {"name": "harmonic modes at Γ, from force constants by displacements in r²SCAN, in cells with 2% less and more volume, with the shape and atoms relaxed, in the same magnetic order", "program": "The DFT code, with our own scripts for the modes and their slopes", "known_error": "We haven't tested a magnet's slopes against measurement, but in 14 insulators without moments, half of 62 measured slopes, all under 10 cm⁻¹ per GPa, were met within 0.4."}, "notes": ["A Grüneisen parameter is −d ln ν/d ln V, and a slope is that times the frequency over the bulk modulus, both at zero pressure and 0 K.", "Under 50 cm⁻¹ neither a Grüneisen parameter nor a slope counts as a value, since a small error in the forces can change them much.", "In our tests, two codes' Grüneisen parameters differed by up to 0.15 for lines above 170 cm⁻¹, and mostly by up to 0.4 for those from 90 to 150, and none under 90 was compared. For a line near 90 cm⁻¹ that pressure softens fast, they were −5.9 and −4.4.", "Polar modes are taken at their transverse frequencies.", "The remaining notes are on the crystal's structure and ground state.", "r²SCAN can choose the wrong magnetic order, or give one to a crystal that really has none."], "caution": "The crystal's structure or ground state is in some doubt; see the notes after the results.", "values": {"highest_mode_slope_cm-1_per_GPa": 7.2, "highest_mode_gruneisen_parameter": 1.2, "least_gruneisen_parameter_of_modes_from_50_cm-1": 0.3, "modes": [{"frequency_cm-1": 29, "symmetry": "E", "allowed_in": "Raman and infrared", "gruneisen_parameter": null, "slope_cm-1_per_GPa": null, "kinetic_energy_and_motion": "Ag 79%"}, {"frequency_cm-1": 54, "symmetry": "B", "allowed_in": "Raman and infrared", "gruneisen_parameter": 1.2, "slope_cm-1_per_GPa": 1.0, "kinetic_energy_and_motion": "Ag 88%"}, {"frequency_cm-1": 64, "symmetry": "B", "allowed_in": "Raman and infrared", "gruneisen_parameter": 0.3, "slope_cm-1_per_GPa": 0.3, "kinetic_energy_and_motion": "Ag 50%, Mn 26%"}, {"frequency_cm-1": 91, "symmetry": "E", "allowed_in": "Raman and infrared", "gruneisen_parameter": 1.1, "slope_cm-1_per_GPa": 1.6, "kinetic_energy_and_motion": "Ag 42%, Mn 26%, Ge 16%"}, {"frequency_cm-1": 148, "symmetry": "E", "allowed_in": "Raman and infrared", "gruneisen_parameter": 1.3, "slope_cm-1_per_GPa": 3.2, "kinetic_energy_and_motion": "Mn 28%, Ge 26%, S 26%"}, {"frequency_cm-1": 180, "symmetry": "B", "allowed_in": "Raman and infrared", "gruneisen_parameter": 1.06, "slope_cm-1_per_GPa": 3.1, "kinetic_energy_and_motion": "Mn 43%, S 25%, Ge 22%"}, {"frequency_cm-1": 213, "symmetry": "B", "allowed_in": "Raman and infrared", "gruneisen_parameter": 1.06, "slope_cm-1_per_GPa": 3.6, "kinetic_energy_and_motion": "S 79%, Ge 15%"}, {"frequency_cm-1": 217, "symmetry": "E", "allowed_in": "Raman and infrared", "gruneisen_parameter": 1.84, "slope_cm-1_per_GPa": 6.5, "kinetic_energy_and_motion": "S 82%"}, {"frequency_cm-1": 238, "symmetry": "A", "allowed_in": "Raman", "gruneisen_parameter": 1.51, "slope_cm-1_per_GPa": 5.8, "kinetic_energy_and_motion": "S 100%"}, {"frequency_cm-1": 257, "symmetry": "A", "allowed_in": "Raman", "gruneisen_parameter": 1.43, "slope_cm-1_per_GPa": 6.0, "kinetic_energy_and_motion": "S 100%"}, {"frequency_cm-1": 286, "symmetry": "E", "allowed_in": "Raman and infrared", "gruneisen_parameter": 1.57, "slope_cm-1_per_GPa": 7.3, "kinetic_energy_and_motion": "S 64%, Mn 27%"}, {"frequency_cm-1": 305, "symmetry": "B", "allowed_in": "Raman and infrared", "gruneisen_parameter": 1.61, "slope_cm-1_per_GPa": 8.0, "kinetic_energy_and_motion": "S 78%, Mn 19%"}, {"frequency_cm-1": 349, "symmetry": "A", "allowed_in": "Raman", "gruneisen_parameter": 1.02, "slope_cm-1_per_GPa": 5.8, "kinetic_energy_and_motion": "S 100%; stretches Ge–S"}, {"frequency_cm-1": 366, "symmetry": "E", "allowed_in": "Raman and infrared", "gruneisen_parameter": 1.23, "slope_cm-1_per_GPa": 7.3, "kinetic_energy_and_motion": "S 72%, Ge 27%; stretches Ge–S"}, {"frequency_cm-1": 368, "symmetry": "B", "allowed_in": "Raman and infrared", "gruneisen_parameter": 1.2, "slope_cm-1_per_GPa": 7.2, "kinetic_energy_and_motion": "S 72%, Ge 27%; stretches Ge–S"}], "bulk_modulus_GPa": 62, "percent_change_of_axes_for_1_percent_of_volume": {"a": 0.31, "c": 0.38}}, "structure": {"cell": {"a": 5.735, "c": 10.742}, "sites": [["Ag", "2a", 0, 0, 0], ["Ag", "2c", 0, 0.5, 0.25], ["Mn", "2b", 0, 0, 0.5], ["Ge", "2d", 0, 0.5, 0.75], ["S", "8g", 0.2147, 0.2654, 0.6301]], "relaxed_in": "r²SCAN", "starting_structure": "a calculated one, made by putting other elements into a structure from the Materials Project or the Crystallography Open Database and relaxing it with the learned potential PET-OMat"}, "ground_state": {"method": "r²SCAN", "program": "dft", "energy_above_hull_meV_per_atom": 0, "magnetic_order": "antiferromagnetic"}, "notes_on_the_results": {"notes": ["A separate calculation of its harmonic spectrum, by frozen waves, found no imaginary mode at its own wavevectors.", "The remaining notes are on the crystal's structure and ground state.", "Without a U, the gap in r²SCAN of a compound with moments on an open d shell can be several times too narrow."]}, "run_times": {"this_property": ["r²SCAN relaxation in a fixed cell, 7 runs (16 atoms, 128 k-points, spin-polarised): from 19 s (2 steps) to 45 s (3 steps) on 16 vCPUs (AMD EPYC), summing to 4.0 min.", "r²SCAN finite-difference Γ-point phonons with their ground state, 3 runs (16 atoms, 75 k-points, spin-polarised): 4.0 to 12 min each on 16 vCPUs, summing to 26 min.", "Together these used 8.1 vCPU-hours."]}}